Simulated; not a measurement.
{"formula": "Hf2NiAs", "space_group": "P2_1/m", "property": "Bader charges", "method": {"name": "r²SCAN, with Bader's analysis of the density", "program": "our DFT code", "known_error": "In our tests on over 100 crystals, our DFT code's and VASP's mean charges of an element differed by 0.01 e in the median, and by about 0.3 e at most, in perchlorates, where our DFT code's match a calculation with all the electrons."}, "notes": ["Sites are numbered by element in the order of the structure's list, and are given only where an element's atoms differ by 0.05 e or more.", "A Bader charge is not an oxidation state: in a salt it's usually smaller, and in an alloy it also counts how the atoms share the space.", "Our own script averages the atoms' charges, and gives any maximum of the density on a bond between two like atoms of a non-metal or metalloid to those atoms.", "Electrons between the atoms, as in an electride, count as an atom's unless the density has a maximum there.", "The values leave out spin–orbit coupling."], "structure": {"cell": {"a": 5.253, "b": 3.65, "c": 7.534, "beta": 109.27}, "sites": [["Hf", "2e", 0.2044, 0.25, 0.42], ["Hf", "2e", 0.7301, 0.25, 0.934], ["Ni", "2e", 0.1362, 0.25, 0.7959], ["As", "2e", 0.6339, 0.25, 0.2915]], "relaxed_in": "r²SCAN", "starting_structure": "a calculated one, made by putting other elements into a structure from the Materials Project or the Crystallography Open Database and relaxing it with the learned potential PET-OMat"}, "values": {"mean_charges_e": {"Hf": 1.52, "Ni": -1.47, "As": -1.56}, "charges_of_unlike_sites_e": {"Hf1": 1.49, "Hf2": 1.55}, "mean_basin_volumes_Å3": {"Hf": 14.6, "Ni": 17.7, "As": 21.3}}, "ground_state": {"method": "r²SCAN", "program": "our DFT code", "energy_above_hull_meV_per_atom": 0, "magnetic_order": "none"}, "run_times": {"this_property": ["Our DFT code, r²SCAN single point with Bader charges (8 atoms, 630 k-points): 22 s on 16 vCPUs (AMD EPYC)."]}}